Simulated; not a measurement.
{"material": "amorphous SiO₂/largely crystalline HfO₂ with an oxide layer of 75% Al and 25% Hg", "family": "dipole layers between amorphous silica and largely crystalline hafnia", "design": {"dopant": "Al", "codopant": "Hg", "share": 25}, "added_cations_1e14_per_cm2": {"Al": 5.44, "Hg": 1.81}, "method": "Learned potentials made this structure. NEP89 quenched the two films, and PET-MAD relaxed them, and then, with every mass set to 25 u, melted the middle of the stack at 5000 K, held it at 3200 K for 4.5 ps, cooled it to 1400 K in 9 ps and then to 100 K, and relaxed it. r²SCAN at 500 eV (PAW, Γ point, dipole correction) then relaxed it for up to 12 steps, towards 0.12 eV/Å. Atoms tagged 0 stayed where the potentials put them, and those tagged 2 moved as one body. The undoped stacks' and crystalline oxides' values were calculated beforehand in the DFT code, with the same PAW files. A threshold shift is the vacuum step of a blank, which is the same stack with a layer of HfO₂, less this stack's.", "check_against_measurements": "This method missed its check: for six elements, differences between mean shifts were 0.32 V off, where 0.25 was allowed and predicting no change gives 0.44. That supports a large change's direction, and not its size. The other quantities are unchecked. Measured with Al alone, in other stacks: +40 mV for each 10¹⁴/cm² (Suarez-Segovia et al., IEEE Electron Device Letters), and +0.12 V for 0.56 nm of its oxide (Zheng et al., IEEE Transactions on Electron Devices, 2022). No measured shift was compared for Hg.", "limits": "There is no silicon channel, gate metal or fixed charge, and the layer was put at the interface by hand. The potentials have no explicit long-range electrostatics. PET-MAD's energies favour large dipoles more than r²SCAN's do, so it probably exaggerates differences between layers. The slab's free faces can set its gap. The melt's height is fixed by an assumed volume for each oxide, which the added thickness mostly repeats.", "note": "This is one small glass. Its step scatters from glass to glass by 0.6 to 1.2 V, depending on the layer, so only the mean of many is a prediction. A state's shares are as the DFT code divides it among the atoms, and another division would give other shares.", "zero_of_the_shifts": "The blank only adds HfO₂ to HfO₂, which should shift nothing, yet its vacuum step lies 0.26 ± 0.05 V from that of the stack with no layer, for an unknown cause. So the zero of these shifts is unsure by about that much, and those from the blank were mostly more negative than the measured ones.", "threshold_shift_of_all_cells_V": {"mean": -0.363, "standard_error": 0.088, "cells": 101, "mean_from_the_stack_with_no_layer": -0.082}, "r2SCAN": {"vacuum_step_hafnia_less_silica_eV": -1.217, "slab_gap_eV": 3.008, "highest_filled_state_shares": {"O": 0.93, "Si": 0.0, "Hf": 0.03, "Al": 0.0, "Hg": 0.04}, "lowest_empty_state_shares": {"O": 0.48, "Si": 0.01, "Hf": 0.05, "Al": 0.02, "Hg": 0.44}, "threshold_shift_V": 0.301, "largest_force_left_eV_per_angstrom": 0.095, "dopants": {"Al": {"effective_coordination_number": 4.13, "oxygen_bond_angstrom": 1.809, "share_of_its_oxygens_on_Si": 0.35, "share_of_its_oxygens_on_Hf": 0.6}, "Hg": {"effective_coordination_number": 2.91, "oxygen_bond_angstrom": 2.165, "share_of_its_oxygens_on_Si": 0.2, "share_of_its_oxygens_on_Hf": 0.8}}, "Si_O_Si_bridges": 43, "oxygens_on_one_Si": 10, "O_O_bonds": 0}, "structure_from_the_learned_potentials": {"cell_angstrom": [10.5, 10.5, 29.0], "elements": "O O O O O O O O O O Si O O Si O Si O Si Si Si O O Si O Si Si O O O O O O O O O Si Si Si Si O O O O Si Si Si Si O O O O O O Si O Si Si Si O Si Si O O O Si O O O O O O O O O Hf O O Hf O O O O Hf Hf O Hf Hf O O O O O O O Hf Hf Hf O O O Hf O O O O Hf O O O O O Hf Hf O O O O Hf O O O Hf Hf O O Hf Hf O O O Hf O Hf O O Hf Hf O Hf O Hf O O O O O O Al Al O O Hg Al Al O O O Al O O Hg Al O", "tags": "1111110101100110011011001100011111101000000011001010110101000101010000002122121222221111211211111221122111122212122222112121221122222111112122111111111111111111111", "positions_angstrom": [[1.939, 7.741, 10.952], [5.627, 6.491, 13.45], [9.792, 10.436, 11.08], [1.63, 0.03, 9.841], [9.367, 6.134, 11.316], [1.192, 3.869, 14.057], [4.453, 9.65, 6.907], [10.037, 2.035, 12.83], [8.537, 1.467, 6.458], [7.843, 7.728, 12.618], [2.381, 6.242, 11.206], [7.376, 3.233, 5.145], [0.946, 4.693, 7.147], [2.184, 5.194, 14.243], [6.004, 0.066, 10.717], [6.876, 3.673, 9.069], [5.668, 2.308, 6.67], [6.242, 0.127, 12.315], [0.99, 3.726, 10.354], [7.638, 4.477, 6.186], [7.489, 4.727, 10.116], [6.966, 2.127, 9.544], [7.037, 1.801, 5.931], [3.736, 7.984, 8.966], [1.058, 2.577, 13.071], [0.045, 10.336, 9.642], [4.227, 7.091, 6.559], [0.634, 2.072, 6.739], [2.06, 8.692, 7.04], [9.964, 10.176, 13.751], [2.325, 5.872, 12.777], [3.879, 5.949, 10.566], [7.769, 0.582, 12.633], [9.87, 3.743, 10.342], [10.455, 7.768, 13.039], [10.15, 5.696, 7.171], [9.174, 6.819, 12.768], [1.544, 3.213, 7.476], [5.978, 0.838, 9.318], [6.539, 0.26, 5.554], [0.088, 8.867, 8.873], [5.784, 6.479, 8.536], [7.687, 3.846, 7.684], [4.573, 2.698, 7.796], [6.23, 7.648, 12.528], [4.864, 6.947, 9.79], [0.469, 8.68, 7.291], [9.09, 5.178, 6.046], [5.797, 7.589, 10.932], [5.279, 3.87, 8.711], [5.835, 9.179, 13.003], [10.352, 9.984, 6.515], [1.44, 5.267, 10.328], [9.386, 0.568, 12.528], [9.738, 0.863, 8.645], [0.407, 8.903, 14.085], [5.798, 6.813, 6.929], [9.076, 5.14, 10.106], [4.536, 1.378, 8.752], [9.944, 0.983, 7.045], [3.575, 8.362, 7.377], [9.048, 5.847, 14.021], [6.461, 5.6, 6.1], [1.628, 3.009, 11.626], [6.073, 9.755, 6.77], [5.254, 1.14, 13.114], [9.519, 5.755, 8.664], [6.605, 8.215, 6.618], [3.15, 3.108, 7.136], [6.627, 10.364, 8.186], [1.504, 2.949, 9.064], [10.481, 7.232, 6.774], [4.642, 1.33, 22.037], [0.894, 0.238, 18.171], [1.14, 8.051, 23.427], [1.137, 9.305, 21.844], [8.19, 10.346, 18.326], [6.389, 5.466, 22.326], [6.526, 8.211, 16.78], [1.142, 6.579, 22.039], [6.388, 4.092, 23.797], [8.136, 9.307, 21.844], [9.889, 5.468, 22.327], [4.642, 2.799, 23.428], [5.008, 7.673, 18.888], [1.327, 4.021, 19.682], [9.745, 1.129, 18.605], [9.782, 5.368, 20.041], [8.139, 6.582, 22.037], [6.453, 10.178, 20.165], [10.114, 2.766, 19.702], [1.143, 4.053, 21.847], [8.202, 2.478, 18.02], [4.805, 0.006, 18.126], [3.135, 6.512, 18.606], [1.215, 9.406, 19.65], [6.49, 1.066, 18.123], [2.891, 1.652, 23.854], [2.889, 4.093, 23.805], [1.148, 5.997, 15.267], [8.073, 3.856, 19.72], [9.885, 1.653, 23.854], [2.891, 6.903, 23.855], [6.451, 5.17, 20.218], [9.179, 3.803, 15.787], [6.437, 6.564, 18.034], [10.492, 8.564, 15.663], [6.389, 9.343, 23.802], [8.14, 1.335, 22.028], [4.64, 6.581, 22.035], [2.854, 0.056, 20.248], [9.887, 0.217, 22.328], [4.676, 3.841, 19.724], [6.388, 6.9, 23.854], [9.889, 6.903, 23.853], [4.646, 9.306, 21.842], [4.637, 4.054, 21.846], [2.889, 0.217, 22.327], [2.773, 8.116, 19.777], [7.892, 5.061, 18.118], [1.139, 1.33, 22.044], [4.48, 9.42, 19.752], [4.641, 8.051, 23.426], [9.777, 10.259, 20.205], [2.89, 9.344, 23.796], [8.14, 2.801, 23.423], [5.587, 1.676, 15.16], [4.703, 5.237, 18.25], [8.14, 4.059, 21.841], [6.394, 1.65, 23.851], [8.139, 8.051, 23.428], [9.888, 4.094, 23.798], [6.392, 0.214, 22.326], [2.964, 5.3, 20.299], [9.789, 6.34, 16.91], [7.386, 3.832, 16.46], [3.3, 10.491, 13.441], [6.334, 5.607, 16.17], [1.14, 2.802, 23.431], [4.142, 0.267, 15.289], [2.89, 5.464, 22.331], [9.884, 9.344, 23.799], [6.294, 2.584, 19.676], [8.102, 7.644, 19.125], [6.99, 0.721, 16.029], [3.59, 9.886, 11.629], [2.046, 1.442, 13.597], [8.066, 9.321, 19.878], [0.861, 7.278, 16.716], [0.37, 7.863, 18.55], [1.989, 9.114, 14.05], [8.389, 8.672, 16.111], [9.559, 6.603, 18.712], [9.946, 5.296, 15.405], [5.66, 2.621, 17.027], [2.929, 2.92, 19.402], [1.516, 5.318, 18.196], [5.398, 5.221, 14.66], [6.219, 3.588, 14.654], [2.623, 7.591, 16.94], [4.331, 8.894, 16.361], [2.594, 9.227, 10.438], [3.656, 4.954, 14.828]]}, "structure_after_r2SCAN": {"cell_angstrom": [10.5, 10.5, 29.0], "elements": "O O O O O O O O O O Si O O Si O Si O Si Si Si O O Si O Si Si O O O O O O O O O Si Si Si Si O O O O Si Si Si Si O O O O O O Si O Si Si Si O Si Si O O O Si O O O O O O O O O Hf O O Hf O O O O Hf Hf O Hf Hf O O O O O O O Hf Hf Hf O O O Hf O O O O Hf O O O O O Hf Hf O O O O Hf O O O Hf Hf O O Hf Hf O O O Hf O Hf O O Hf Hf O Hf O Hf O O O O O O Al Al O O Hg Al Al O O O Al O O Hg Al O", "tags": "1111110101100110011011001100011111101000000011001010110101000101010000002122121222221111211211111221122111122212122222112121221122222111112122111111111111111111111", "positions_angstrom": [[1.931, 7.702, 10.922], [5.581, 6.43, 13.417], [9.793, 10.42, 11.077], [1.635, 0.013, 9.831], [9.367, 6.142, 11.259], [1.17, 3.809, 14.038], [4.453, 9.65, 6.907], [9.975, 2.01, 12.823], [8.537, 1.467, 6.458], [7.815, 7.647, 12.642], [2.374, 6.204, 11.165], [7.376, 3.233, 5.145], [0.946, 4.693, 7.147], [2.206, 5.114, 14.18], [5.988, 0.046, 10.705], [6.876, 3.673, 9.069], [5.668, 2.308, 6.67], [6.207, 0.087, 12.306], [0.954, 3.71, 10.34], [7.638, 4.477, 6.186], [7.473, 4.733, 10.113], [6.966, 2.126, 9.545], [7.037, 1.801, 5.931], [3.736, 7.984, 8.966], [1.002, 2.526, 13.042], [0.047, 10.333, 9.64], [4.227, 7.091, 6.559], [0.634, 2.072, 6.739], [2.06, 8.692, 7.04], [9.934, 10.139, 13.735], [2.349, 5.793, 12.723], [3.863, 5.907, 10.51], [7.735, 0.546, 12.612], [9.837, 3.721, 10.319], [10.42, 7.732, 12.988], [10.15, 5.696, 7.171], [9.163, 6.761, 12.727], [1.544, 3.213, 7.476], [5.978, 0.838, 9.318], [6.539, 0.26, 5.554], [0.088, 8.867, 8.873], [5.784, 6.479, 8.536], [7.687, 3.846, 7.684], [4.573, 2.698, 7.796], [6.206, 7.599, 12.524], [4.854, 6.932, 9.782], [0.469, 8.68, 7.291], [9.09, 5.178, 6.046], [5.779, 7.558, 10.932], [5.279, 3.87, 8.711], [5.833, 9.134, 12.998], [10.352, 9.984, 6.515], [1.406, 5.246, 10.306], [9.348, 0.534, 12.518], [9.738, 0.863, 8.645], [0.368, 8.853, 14.043], [5.798, 6.813, 6.929], [9.06, 5.126, 10.083], [4.536, 1.378, 8.752], [9.944, 0.983, 7.045], [3.575, 8.362, 7.377], [9.091, 5.708, 13.915], [6.461, 5.6, 6.1], [1.572, 2.981, 11.61], [6.073, 9.755, 6.77], [5.192, 1.087, 13.085], [9.519, 5.755, 8.664], [6.605, 8.215, 6.618], [3.15, 3.108, 7.136], [6.627, 10.364, 8.186], [1.504, 2.949, 9.064], [10.481, 7.232, 6.774], [4.679, 1.137, 21.836], [0.924, 0.029, 17.957], [1.177, 7.858, 23.226], [1.174, 9.112, 21.643], [8.216, 10.167, 18.119], [6.426, 5.274, 22.126], [6.497, 8.053, 16.66], [1.179, 6.387, 21.838], [6.425, 3.899, 23.596], [8.173, 9.114, 21.643], [9.926, 5.276, 22.126], [4.678, 2.607, 23.228], [5.033, 7.48, 18.754], [1.382, 3.82, 19.477], [9.79, 0.936, 18.373], [9.821, 5.182, 19.87], [8.176, 6.39, 21.836], [6.499, 10.016, 19.968], [10.17, 2.572, 19.475], [1.18, 3.861, 21.646], [8.219, 2.303, 17.848], [4.84, -0.172, 17.947], [3.16, 6.334, 18.428], [1.255, 9.23, 19.466], [6.51, 0.908, 18.009], [2.928, 1.459, 23.653], [2.926, 3.9, 23.604], [1.172, 5.937, 15.166], [8.122, 3.66, 19.538], [9.922, 1.46, 23.653], [2.928, 6.711, 23.654], [6.481, 5.0, 20.012], [9.235, 3.64, 15.652], [6.465, 6.383, 17.9], [10.46, 8.459, 15.601], [6.426, 9.151, 23.601], [8.177, 1.142, 21.827], [4.677, 6.389, 21.834], [2.884, -0.123, 20.049], [9.924, 0.024, 22.127], [4.725, 3.658, 19.498], [6.425, 6.708, 23.653], [9.926, 6.71, 23.652], [4.682, 9.113, 21.641], [4.674, 3.862, 21.645], [2.926, 0.025, 22.126], [2.802, 7.942, 19.598], [7.947, 4.883, 17.959], [1.176, 1.137, 21.843], [4.508, 9.233, 19.565], [4.678, 7.858, 23.226], [9.808, 10.099, 20.0], [2.927, 9.151, 23.595], [8.176, 2.608, 23.222], [5.45, 1.615, 15.145], [4.725, 5.075, 18.046], [8.177, 3.866, 21.64], [6.431, 1.457, 23.65], [8.176, 7.859, 23.227], [9.925, 3.902, 23.597], [6.429, 0.022, 22.125], [3.006, 5.112, 20.1], [9.803, 6.177, 16.765], [7.434, 3.654, 16.303], [3.243, 10.43, 13.382], [6.409, 5.46, 16.036], [1.176, 2.61, 23.23], [4.042, 0.166, 15.236], [2.927, 5.272, 22.13], [9.921, 9.152, 23.598], [6.36, 2.399, 19.572], [8.138, 7.47, 18.966], [6.928, 0.697, 15.896], [3.599, 9.794, 11.596], [1.983, 1.373, 13.534], [8.107, 9.152, 19.677], [0.858, 7.152, 16.602], [0.393, 7.666, 18.413], [1.95, 9.049, 13.987], [8.358, 8.44, 15.98], [9.571, 6.408, 18.55], [10.002, 5.137, 15.277], [5.614, 2.536, 17.014], [2.983, 2.733, 19.198], [1.551, 5.124, 18.003], [5.41, 5.111, 14.579], [6.192, 3.465, 14.558], [2.626, 7.464, 16.806], [4.317, 8.751, 16.205], [2.585, 9.182, 10.399], [3.668, 4.824, 14.766]]}, "run_times": ["melt and quench of 2 cells with the learned potential PET-MAD, 64 runs (163 atoms): 2,232 to 5,127 s each on 4 vCPUs (AMD EPYC, Intel Xeon).", "r²SCAN relaxation, 123 runs (163 atoms): 96 to 1,731 s each on 16 vCPUs (AMD EPYC, Intel Xeon).", "HSE06 single point, 3 runs (163 atoms): 412 to 767 s each on 16 vCPUs (AMD EPYC, Intel Xeon)."]}